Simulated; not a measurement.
{"reaction": "GaCl2(NCO) → GaCl2 + NCO", "what": "Loss of NCO from dichloro(isocyanato)gallium as a radical, in the gas", "ligands": {"NCO": "isocyanato"}, "about": "Each species is calculated as one uncharged molecule in vacuum, in its lowest form found, whatever its form in a real solid, liquid or vapour. Molecules are chosen to fill series, and some have never been made.", "series": ["Loss of NCO from MCl2(NCO) as a radical, in the gas", "Loss of X from GaCl2X as a radical, in the gas", "Loss of NCO from Ga(NCO)Z2 as a radical, in the gas"], "method": {"program": "The DFT code, in Gaussian basis sets, with all electrons and scalar relativity (X2C).", "structures": "Shapes, conformers and spins were searched with the learned potential OrbMol-v2. The lowest few of each spin were then relaxed in PBE0-D3(BJ), which also gave the harmonic vibrations. That used x2c-TZVPPall on C and H, and the energies' basis on other atoms.", "energies": "Single points on those structures, each with a search for lower electronic states, in x2c-TZVPPall (quadruple zeta from K on) with added diffuse functions, and with no counterpoise correction. Open shells are unrestricted, and so is a singlet where that lowers it. Each species has the spin that is lowest in ωB97M-V, which is the main method. ωB97M(2) is a double hybrid.", "CCSD(T)": "On restricted Hartree–Fock orbitals, in x2c-TZVPPall, plus MP2's change on going to x2c-QZVPPall with added diffuse functions. Hf to Hg instead have cc-pwCVTZ-PP and cc-pwCVQZ-PP, with core potentials. The valence is correlated, with any shells just under it, and the rest is frozen. It isn't extrapolated to a complete basis.", "thermal_terms": "An ideal gas at 1 bar, of rigid rotors with PBE0-D3(BJ)'s unscaled harmonic vibrations. The entropy of modes under about 100 cm⁻¹ is damped by Grimme's formula. Only one conformer counts, so entropies and free energies of floppy molecules are rough. All the methods share these terms, and the spin–orbit shift.", "charges_and_bond_orders": "Intrinsic charges and spin populations come from the DFT code's own form of intrinsic atomic orbitals, and bond orders are Wiberg–Mayer indices in similar orbitals.", "spin_orbit_coupling": "Only degenerate radicals' first-order lowering is counted, from their PBE0 orbitals, or for a free atom from the DFT code's built-in PBE atom."}, "check_against_measurements": "This reaction counts as unchecked, as the check had too few cases like it. On 36 measured main-group bond enthalpies (nearly all to H, halogens or alkyls, and none of them to Ga or In), ωB97M-V is off by a mean of 10 kJ/mol (3.1%), and passes the marks that were set beforehand.", "check_of_the_search": "Of 139 random reactions that were searched again, with 2.5 times the effort and other random starts, 0 of 263 species and 2 of 32 saddles came out over 4 kJ/mol lower. The largest fall in a barrier was 41 kJ/mol (13%). The reaction enthalpies moved by a mean of 0.1 kJ/mol (0.04%). That leaves out 1 whose repeat hadn't ended.", "products_less_reactants": {"enthalpy_at_298_K_kJ_per_mol": {"ωB97M-V": 395.4, "PBE0-D3(BJ)": 391.7, "r²SCAN-D4": 383.7, "ωB97M(2)": 407.7, "CCSD(T)": 407.6}, "agreement": "The 5 values agree on its sign. They span 24 kJ/mol, or 6% of ωB97M-V's.", "its_parts_kJ_per_mol": {"ωB97M-V electronic energy": 404.8, "spin–orbit shift": -0.5, "PBE0-D3(BJ) zero-point energy": -10.4, "heating to 298 K": 1.5}, "PBE0-D3(BJ)_entropy_at_298_K_J_per_mol_K": 161, "ωB97M-V_Gibbs_energy_at_1_bar_kJ_per_mol": {"298 K": 348, "500 K": 313, "700 K": 279}, "D3(BJ)_dispersion's_part_of_PBE0's_value_kJ_per_mol": 5.9}, "the_broken_bond_in_PBE0-D3(BJ)": {"ligand": "NCO", "distances_Å": {"Ga–N": 1.802}, "bond_order": 0.8, "relaxed_force_constant_N_per_m": 333, "ligand's_intrinsic_charge_e": -0.41, "ligand's_Bader_charge_e": -0.61, "electronic_energy_to_part_the_unrelaxed_fragments_kJ_per_mol": 406, "their_relaxation_afterwards_kJ_per_mol": {"the rest": -4, "the ligand": -2}}, "ceilings_on_the_rate": {"method": "A rough ceiling, as no path was searched: the equilibrium constant, times the rate at which the two products would rejoin if every collision of hard spheres 5 Å across did so, and at most kT/h. A barrier to rejoining, a change of spin or the need to line up makes the real rate lower, perhaps by powers of ten. It's the forward rate alone, in the high-pressure limit, so a small molecule at a reactor's pressure can be far slower, and a surface far faster. The rates aren't checked against measurements, and an error of 10 kJ/mol changes one 8-fold at 300 °C. The methods share their entropies, whose error can be tenfold too, and isn't in the spread.", "200 °C": {"log10_of_the_rate_per_s": {"ωB97M-V": -25.3, "PBE0-D3(BJ)": -24.9, "r²SCAN-D4": -24.0, "ωB97M(2)": -26.6, "CCSD(T)": -26.6}, "spread_across_methods_in_powers_of_ten": 2.6, "in_ωB97M-V": {"set_by": "the products' parting", "ΔH_kJ_per_mol": 394, "log10_of_the_prefactor_of_exp(−ΔH/RT)_per_s": 18.3}}, "300 °C": {"log10_of_the_rate_per_s": {"ωB97M-V": -17.6, "PBE0-D3(BJ)": -17.3, "r²SCAN-D4": -16.6, "ωB97M(2)": -18.8, "CCSD(T)": -18.7}, "spread_across_methods_in_powers_of_ten": 2.2, "in_ωB97M-V": {"set_by": "the products' parting", "ΔH_kJ_per_mol": 393, "log10_of_the_prefactor_of_exp(−ΔH/RT)_per_s": 18.2}}, "400 °C": {"log10_of_the_rate_per_s": {"ωB97M-V": -12.3, "PBE0-D3(BJ)": -12.0, "r²SCAN-D4": -11.4, "ωB97M(2)": -13.2, "CCSD(T)": -13.2}, "spread_across_methods_in_powers_of_ten": 1.9, "in_ωB97M-V": {"set_by": "the products' parting", "ΔH_kJ_per_mol": 393, "log10_of_the_prefactor_of_exp(−ΔH/RT)_per_s": 18.2}}}, "species": [{"species": "GaCl2(NCO)", "name": "dichloro(isocyanato)gallium", "formula": "CCl2GaNO", "spin": "singlet", "starts_relaxed": {"by the learned potential": 24, "by DFT, until clearly higher": 3}, "in_PBE0-D3(BJ)": {"bonds_to_the_centre": [{"ligand": "Cl", "count": 2, "distances_Å": {"Ga–Cl": 2.104}, "bond_order": 1.01, "relaxed_force_constant_N_per_m": 267, "ligand's_intrinsic_charge_e": -0.28}, {"ligand": "NCO", "count": 1, "distances_Å": {"Ga–N": 1.802}, "bond_order": 0.8, "relaxed_force_constant_N_per_m": 333, "ligand's_intrinsic_charge_e": -0.41}], "angles_degrees": {"Cl–Ga–Cl": [121], "Cl–Ga–N": [119, 121]}, "centre's_charge_e": {"intrinsic": 0.97, "Bader": 1.7}, "dipole_moment_D": 0.83, "highest_filled_level_eV": -9.25, "orbital_gap_eV": 7.31, "zero_point_energy_kJ_per_mol": 42.4, "entropy_at_298_K_J_per_mol_K": 373, "strongest_harmonic_infrared_bands_[cm⁻¹,km/mol]": [[470, 91], [530, 80], [684, 41], [1448, 41], [2355, 1505]], "atoms_Å": "Ga 0.000 0.000 0.000; Cl 0.307 -1.965 0.689; Cl -0.078 0.416 -2.053; O -0.248 1.758 3.495; C -0.218 1.523 2.358; N -0.201 1.362 1.163"}}, {"species": "GaCl2", "name": "gallium dichloride", "formula": "Cl2Ga", "spin": "doublet", "⟨S²⟩_in_ωB97M-V": 0.754, "starts_relaxed": {"by the learned potential": 8, "by DFT, until clearly higher": 3}, "in_PBE0-D3(BJ)": {"bonds_to_the_centre": [{"ligand": "Cl", "count": 2, "distances_Å": {"Ga–Cl": 2.154}, "bond_order": 1.04, "relaxed_force_constant_N_per_m": 208, "ligand's_intrinsic_charge_e": -0.29}], "angles_degrees": {"Cl–Ga–Cl": [119]}, "centre's_charge_e": {"intrinsic": 0.58, "Bader": 1.1}, "centre's_intrinsic_spin_population": 0.69, "dipole_moment_D": 1.74, "highest_filled_level_eV": -7.15, "orbital_gap_eV": 2.98, "zero_point_energy_kJ_per_mol": 5.3, "entropy_at_298_K_J_per_mol_K": 302, "strongest_harmonic_infrared_bands_[cm⁻¹,km/mol]": [[113, 4], [363, 22], [412, 102]], "atoms_Å": "Ga 0.000 0.000 0.000; Cl -2.016 -0.518 0.554; Cl 1.107 -1.304 -1.309"}}, {"species": "NCO", "name": "the neutral radical of the isocyanato ligand", "formula": "CNO", "smiles": "[N]=C=O", "spin": "doublet", "⟨S²⟩_in_ωB97M-V": 0.764}], "run_times": ["search over shapes, conformers and spins, with the learned potential OrbMol-v2, 3 runs (3 to 6 atoms): 10 to 22 s each on 4 vCPUs (AMD EPYC).", "PBE0-D3(BJ) relaxations and vibrations, in the DFT code, 3 runs (3 to 6 atoms): 67 to 314 s each on 4 vCPUs (AMD EPYC, Intel Xeon).", "single points in four functionals, with PBE0's charges and bond orders, in the DFT code, 3 runs (3 to 6 atoms): 20 to 74 s each on 4 vCPUs (AMD EPYC).", "CCSD(T) in a triple-zeta basis, and MP2 in a quadruple-zeta one, in the DFT code (6 atoms): 55 s on 8 vCPUs (AMD EPYC).", "CCSD(T) in a triple-zeta basis, and MP2 in a quadruple-zeta one, in the DFT code, 2 runs (3 atoms): 15 to 20 s each on 4 vCPUs (AMD EPYC).", "PBE0-D3(BJ) single points of the two unrelaxed fragments, in the DFT code (3 atoms): 9 s on 4 vCPUs (AMD EPYC)."]}